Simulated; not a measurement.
{"material": "amorphous Si₄₈B₂₉H₂₃ at 2.258 g/cm³", "nominal_atomic_percent": {"B": 29.0, "H": 23.0, "Si": 48.0}, "how_its_cells_were_made": "Learned potentials (NEPs) cooled 6 melts of about 119 atoms (starting temperature 2100 to 2400 K) at 4.6 to 5.3 K/ps, at the stated density. Of several coolings of each, the amorphous one of lowest energy was annealed by the learned potential PET-MAD. The amorphous ones were 6 from NEP89. VASP, in r²SCAN+rVV10 without spin, then relaxed each glass's atoms at 0 K. Springs hindered gas molecules from forming while it was hot. The density is an input. So fast a quench leaves far more dangling bonds than a real film has, and the composition may really crystallise or unmix.", "cell": "Number 2 of 6. One cell's values scatter about the glass's.", "atoms_in_the_cell": {"B": 34, "H": 28, "Si": 57}, "structure": {"method": "A learned potential's quench, last relaxed in r²SCAN+rVV10 by our DFT code.", "cubic_cell_side_angstrom": 11.366, "positions_angstrom": {"B": [[3.38, 4.51, 2.38], [2.8, 3.22, 3.45], [9.3, 1.28, 10.09], [5.38, 1.79, 3.91], [11.08, 3.54, 9.97], [1.98, 7.44, 6.91], [0.02, 1.45, 0.72], [9.56, 2.97, 9.31], [4.24, 2.08, 1.15], [5.55, 3.5, 4.22], [4.05, 2.7, 4.51], [1.99, 6.95, 5.01], [9.63, 4.05, 10.69], [10.9, 3.29, 0.46], [5.3, 4.27, 2.54], [3.75, 1.66, 2.96], [10.91, 1.96, 9.33], [7.86, 9.32, 1.07], [11.09, 0.73, 10.51], [6.39, 2.77, 2.9], [0.61, 2.24, 10.66], [4.06, 4.37, 3.96], [4.22, 10.72, 6.58], [3.26, 7.72, 8.2], [9.03, 3.32, 0.73], [8.55, 1.68, 0.42], [5.72, 2.96, 1.33], [9.93, 2.03, 1.44], [9.89, 0.62, 0.37], [3.66, 10.11, 5.08], [8.39, 2.86, 10.54], [4.26, 3.85, 1.05], [2.91, 2.95, 1.75], [5.45, 1.45, 2.21]], "H": [[9.4, 5.22, 10.68], [5.97, 5.28, 2.4], [0.13, 1.67, 8.25], [6.79, 0.12, 11.13], [1.89, 2.85, 1.2], [8.46, 4.08, 1.45], [6.25, 3.93, 5.09], [11.24, 9.39, 7.81], [10.59, 0.04, 7.99], [9.7, 10.86, 0.67], [0.21, 11.07, 10.13], [8.68, 0.5, 9.42], [7.58, 2.8, 2.99], [8.15, 0.57, 2.71], [0.85, 1.05, 1.47], [7.29, 3.14, 10.2], [5.79, 0.94, 4.64], [8.89, 8.94, 0.54], [9.14, 3.28, 8.24], [1.78, 2.3, 10.58], [6.48, 3.12, 0.46], [10.17, 7.92, 5.4], [3.98, 1.42, 0.18], [3.68, 2.39, 5.66], [0.14, 4.08, 1.12], [5.88, 0.38, 1.91], [7.56, 1.23, 0.85], [7.49, 8.36, 1.85]], "Si": [[3.67, 5.87, 5.18], [5.99, 5.61, 9.32], [4.26, 4.94, 7.23], [8.81, 8.76, 8.16], [4.33, 8.72, 0.24], [10.12, 4.72, 3.93], [9.85, 10.54, 7.06], [4.91, 8.08, 2.42], [2.95, 4.14, 8.95], [10.76, 7.69, 0.22], [9.31, 7.1, 9.87], [6.79, 6.76, 1.71], [5.86, 0.27, 9.99], [11.35, 10.18, 5.26], [5.49, 7.25, 5.57], [8.74, 8.06, 5.84], [10.15, 2.45, 3.41], [7.54, 6.25, 5.12], [1.24, 6.31, 11.19], [2.02, 8.96, 5.46], [1.11, 8.67, 10.43], [3.55, 11.34, 9.98], [6.51, 9.12, 10.95], [2.85, 0.01, 3.7], [8.32, 4.47, 6.44], [3.37, 9.87, 8.17], [10.69, 9.96, 3.05], [1.6, 9.97, 2.36], [3.31, 7.13, 10.21], [8.46, 10.5, 2.58], [10.44, 7.71, 2.61], [3.36, 1.94, 8.71], [2.65, 7.9, 3.1], [5.25, 7.52, 7.91], [0.87, 4.98, 9.3], [5.36, 9.26, 4.36], [7.61, 9.86, 4.66], [2.48, 10.13, 0.23], [0.96, 2.92, 4.2], [11.09, 2.28, 6.65], [5.98, 11.34, 7.29], [7.18, 6.87, 10.77], [9.0, 2.27, 5.54], [6.61, 9.4, 8.62], [0.55, 6.23, 3.69], [7.97, 0.24, 6.12], [4.2, 4.95, 10.67], [9.55, 6.21, 7.75], [3.0, 0.85, 6.76], [8.61, 6.33, 3.07], [5.68, 1.99, 8.52], [0.1, 4.39, 5.89], [2.06, 5.93, 1.97], [0.5, 6.16, 7.33], [1.16, 0.84, 5.39], [6.4, 4.03, 7.7], [1.29, 8.95, 8.08]]}}, "density": {"method": "It's an input.", "g_per_cm3": 2.26}, "pressure": {"method": "The static pressure at that density, in r²SCAN+rVV10 by our DFT code.", "known_error": "It was within 1.5 GPa of VASP's in 19 films. It depends on the quench, and isn't a prediction of a deposited film's stress.", "gpa": 4.1}, "thermal_conductivity": {"method": "Calculated by the harmonic theory of Allen and Feldman, in r²SCAN+rVV10 without spin, by our plane-wave PAW DFT code. That relaxed the cell's atoms again at its volume, to 0.003 eV/Å, and found its force constants by perturbation theory, at 500 eV and the k-point (¼, ¼, ¼). They were interpolated to 4×4×4 wavevectors, with the long-ranged forces of the Born charges. A mode's diffusivity sums its couplings to the others by the heat flux, and we gave that sum's delta function a Gaussian's standard deviation of 1.4 meV, which is four spacings of the lower half of the modes. The modes have Bose–Einstein statistics, and the structure is frozen at every temperature. Anharmonicity, the long free paths of sound waves, any electrons' heat and a film's interfaces are left out.", "known_error": "It failed its check, and can read far too low. For 17 films of silicon nitride, silicon and carbon at room temperature, it gave a median 0.7 of the measured value, and 0.4 to 1.0 for eight in ten. It told them apart no better than one constant does. Hydrogenated silicon came out at a third of the measured value, and a bulk diamond-like carbon at under a tenth. Three carbon films read 0.8 to 1.5 at room temperature, and 0.4 to 0.9 at 100 K.", "cautions": ["Some of these results are doubtful; see the notes after them."], "at_300_k_w_per_m_k": 0.582, "along_x_y_and_z_at_300_k_w_per_m_k": [0.608, 0.503, 0.636], "by_temperature_w_per_m_k": {"100 K": 0.351, "150 K": 0.455, "200 K": 0.517, "250 K": 0.556, "300 K": 0.582, "400 K": 0.613, "500 K": 0.629, "600 K": 0.639}, "notes_on_the_results": {"cautions": ["In this cell, halving or doubling the Gaussian changes the value at 100 K by 11%."]}}, "dielectric_response": {"method": "Perturbation theory in r²SCAN+rVV10 by our DFT code, on a shifted 2×2×2 mesh, with the ions' part from the harmonic modes at Γ. One soft mode can dominate that part in a cell.", "known_error": "These weren't checked against measurements, and defect levels in a quenched cell's gap can inflate them. In 16 cells the electronic constant was a median 7% above that of a method in VASP, and the static one 11%.", "electronic_dielectric_constant": 17.3, "static_dielectric_constant": 22.1, "mean_born_charges_e": {"B": -0.28, "H": -0.57, "Si": 0.45}}, "run_times": ["r²SCAN+rVV10 relaxation, perturbation theory with a field and Allen–Feldman sums in our DFT code (119 atoms): 855 s on 16 vCPUs (AMD EPYC)."]}